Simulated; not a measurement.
{"film": "amorphous Ta₃N₅", "guest": "Os", "charge": "+2", "method": "Plane-wave PAW DFT in our DFT code, at Γ, in fixed periodic cells with one added atom of the guest. Many starts were proposed by a learned potential, and r²SCAN found every structure here, with a cutoff of 330 eV, coarse grids and a held total spin. Energies are single points at those structures, with a free spin and the program's search for lower electronic states, in r²SCAN, r²SCAN+rVV10 and PBEsol at 570 eV, and in HSE06 and DD-PBE0 at 510 eV. (The cutoffs are smooth, and the program's warnings quote their upper ends, 10% higher.) Another method may prefer another site, spin or path than r²SCAN's. DD-PBE0 is PBE0 with 1/ε∞ of exact exchange, here 0.11. A full shell with a wide gap was tested for a magnetic state only in r²SCAN. There is no spin–orbit coupling, and no thermal or zero-point term. A cell's highest filled and lowest empty Kohn–Sham levels are given where they lie at the guest, shifted for its images, which can put them outside the gap.", "cells": "The film is modelled by 5 periodic cells, with no surface, which were chosen from 8 for a low energy and a wide gap. They were quenched from the melt, with springs to keep hot anions from pairing: 3 by the learned potential NEP89, under 1 GPa, at a median of about 40 K/ps and 2 by the learned potential PET-MAD-S 1.6 at a median of about 300 K/ps. The learned potential PET-MAD-S 1.6 then annealed each briefly and kept whichever of 230 or more local disturbances lowered it, and r²SCAN+rVV10 relaxed it to zero stress. This record uses 2 of them.", "check_against_measurements": "This film and charge haven't been checked. In the method's main check, which it missed, singly charged ions' barriers in SiO₂ and As₂Se₃ were about a quarter too low. Six looser comparisons were from 56% too low to 31% too high, and four disputed or doubtful measurements were missed by factors of 2 to 9.", "known_errors": "Cells' barriers scatter by a median 21% of their mean. A missed chain leaves a barrier too high, and a missed site too low. Searched twice as hard from another seed, 11 barriers under 2.8 eV moved by a mean of 7% (37% at worst). Higher ones are usually too high: 11 moved by a mean of 12% (39% at worst), mostly downwards. The RPA, at r²SCAN's structures, differed from 113 full shells' barriers by a mean of 4%, and VASP's r²SCAN from 14 barriers by 1%. In cells four times as large, 9 barriers at charge +1 moved by a mean of 1.4%, and 3 other saddles weren't found again. Real films have rarer and deeper traps, and other defects, than a few small cells do.", "film_alone": {"atoms_in_a_cell": {"N": 70, "Ta": 42}, "density_g_per_cm3": 10.28, "r²SCAN_permittivity_at_Γ_as_a_median_of_three_cells": {"static": 42.15, "optical": 8.98}, "gap_at_Γ_eV": {"r²SCAN": 1.71, "r²SCAN+rVV10": 1.7, "PBEsol": 1.41, "HSE06": 2.33, "DD-PBE0": 2.14}}, "definitions": "A cell's barrier is the highest top on the lowest chain of hops found that takes the guest from its lowest site to a site at least 10 Å away, and counts from the lowest site. The search, in r²SCAN, pulled the guest from the low sites in many directions, ran elastic bands between some of them, converged the saddles that mattered, and relaxed to both sides of each. The other methods were run only at the first site and r²SCAN's one or two highest tops, so they can miss their own highest. It's that atom's own barrier, with no field and no other defect. The charge is the whole cell's, and the barrier has no correction for its images. The film's strain energy is that of its atoms as they stand, with the guest taken away, over the untouched film. Its lasting change compares the last site with the first, each emptied and relaxed. Two of the film's atoms count as bonded up to 0.33 Å over their covalent radii's sum, unless both are Si, Ge, B or P and they share two or more N, O or C neighbours. A bond is listed as broken or made only if their distance also changes by over 0.5 Å, and a metal's contacts with metals, Si or Ge aren't listed.", "this_charge's_mean_energy_over_the_stablest_at_mid-gap_eV": {"r²SCAN": 0.0, "HSE06": 0.17}, "mean_barrier_eV": {"r²SCAN": 3.79, "r²SCAN+rVV10": 3.78, "PBEsol": 3.63, "HSE06": 4.01, "DD-PBE0": 3.81}, "methods_spread_percent_of_r²SCAN's": 10, "methods_agree_on_the_cells'_order": true, "rates": {"about": "log₁₀ of the rate a second of such a move, from each method's mean barrier, with an assumed prefactor of 10¹³ a second, no field, and the film and the charge unchanged. An error of 0.2 eV is 1.5 powers of ten at 400 °C.", "100 °C": {"r²SCAN": -38.2, "r²SCAN+rVV10": -38.1, "PBEsol": -36.0, "HSE06": -41.2, "DD-PBE0": -38.5, "r²SCAN's_slowest_and_fastest_cells": [-50.3, -26.0]}, "400 °C": {"r²SCAN": -15.4, "r²SCAN+rVV10": -15.3, "PBEsol": -14.2, "HSE06": -17.0, "DD-PBE0": -15.5, "r²SCAN's_slowest_and_fastest_cells": [-22.1, -8.6]}}, "by_cell": {"cell 1": {"search": "5 paths that a learned potential proposed, 275 pulls and 25 bands met 133 sites and 34 converged saddles, in 13,023 force calls, of which the last 5,336 gained little or nothing.", "barrier_eV": {"r²SCAN": 2.89, "r²SCAN+rVV10": 2.9, "PBEsol": 2.69, "HSE06": 2.82, "DD-PBE0": 2.88}, "r²SCAN": {"lowest_site": {"film's_bonds_changed": {"broken": {"Ta–N": 2}, "made": {"Ta–N": 1}}, "neighbours_Å": "N 2.05, N 2.07, N 2.08, N 2.12, N 2.15, N 2.32, Ta 2.61", "guest's_Bader_charge_e": 1.16, "cell's_moment_μB": 0, "highest_filled_level": {"over_the_film's_valence_edge_eV": 0.47, "share_on_the_guest": 0.49}, "film's_strain_energy_eV": 3.48, "atoms_within_3.6_Å_of_the_guest_xyz": "N 0.44 1.86 0.75; N 1.94 0.41 -0.57; N -1.79 -0.18 1.05; N -1.16 1.43 -1.06; N 0.50 -2.03 0.52; N -0.75 -1.26 -1.79; Ta 0.66 2.11 -1.39; Ta 1.95 1.01 1.83; Ta -2.46 1.64 0.48; Ta 0.35 -2.82 -1.18; Ta -1.22 -0.24 3.02; N 0.93 0.99 -3.08; N 0.03 1.32 3.18; N 2.79 -0.96 1.84; Ta 1.50 -2.33 2.22"}, "highest_top": {"distance_from_the_lowest_site_Å": 3.4, "film's_bonds_changed_since_then": {"broken": {"Ta–N": 1}, "made": {"Ta–N": 2}}, "neighbours_Å": "N 2.06, N 2.09, N 2.19, N 2.20, N 2.23, Ta 2.53, Ta 2.61, N 2.62", "guest's_Bader_charge_e": 0.97, "cell's_moment_μB": 0, "highest_filled_level": {"over_the_film's_valence_edge_eV": 0.2, "share_on_the_guest": 0.35}, "film's_strain_energy_eV": 2.79, "atoms_within_3.6_Å_of_the_guest_xyz": "N -1.14 1.70 0.23; N 1.82 0.89 0.50; N -1.34 -1.01 -1.41; N -0.66 0.02 2.10; N 1.05 -1.88 0.59; Ta 1.38 -0.27 2.10; Ta 0.39 -2.28 -1.20; N 1.33 -0.83 -2.10; Ta 0.69 2.54 0.08; Ta -2.81 -1.98 -0.31; Ta -1.29 2.13 2.52"}, "hops": [{"top_eV": 1.66, "top_is": "the highest point of a pull or a band, as no saddle converged", "neighbours_at_the_top_Å": "N 2.04, N 2.05, N 2.10, N 2.22, N 2.46, Ta 2.55", "next_site_eV": 0.42, "neighbours_there_Å": "N 2.02, N 2.06, N 2.07, N 2.08, N 2.16, Ta 2.56", "guest_moves_Å": 0.2, "film's_largest_move_Å": 1.2, "lesser_sites_passed": 1}, {"top_eV": 2.43, "neighbours_at_the_top_Å": "N 1.83, N 2.04, N 2.05", "next_site_eV": 1.47, "neighbours_there_Å": "N 1.92, N 2.09, N 2.20, N 2.25, N 2.28", "guest_moves_Å": 2.5, "film's_largest_move_Å": 0.5, "lesser_sites_passed": 1}, {"top_eV": 2.89, "top_is": "the highest point of a pull or a band, as no saddle converged", "neighbours_at_the_top_Å": "N 2.06, N 2.09, N 2.19, N 2.20, N 2.23, Ta 2.53, Ta 2.61, N 2.62", "next_site_eV": 1.51, "neighbours_there_Å": "N 2.05, N 2.07, N 2.07, N 2.16, N 2.22", "guest_moves_Å": 3.2, "film's_largest_move_Å": 0.7, "lesser_sites_passed": 1}, {"top_eV": 2.74, "neighbours_at_the_top_Å": "N 1.98, N 2.03, N 2.07, N 2.13", "next_site_eV": 1.05, "neighbours_there_Å": "N 1.83, N 2.08, N 2.14, N 2.22", "guest_moves_Å": 4.4, "film's_largest_move_Å": 0.7, "lesser_sites_passed": 4}, {"top_eV": 1.64, "neighbours_at_the_top_Å": "N 1.95, N 1.98, N 2.06, N 2.52", "next_site_eV": 0.39, "neighbours_there_Å": "N 1.96, N 2.13, N 2.16, N 2.24, N 2.25", "guest_moves_Å": 1.4, "film's_largest_move_Å": 0.7, "lesser_sites_passed": 1}, {"top_eV": 2.64, "neighbours_at_the_top_Å": "N 1.95, N 2.01, N 2.02, N 2.25, Ta 2.52, N 2.73", "next_site_eV": 1.82, "neighbours_there_Å": "N 1.90, N 1.99, N 2.03, N 2.10", "guest_moves_Å": 1.5, "film's_largest_move_Å": 2.1, "lesser_sites_passed": 1}], "film's_bonds_changed_at_the_end": {"broken": {"Ta–N": 9}, "made": {"Ta–N": 12}}, "lasting_change_in_the_film_eV": 1.18}}, "cell 2": {"search": "10 paths that a learned potential proposed, 473 pulls and 26 bands met 428 sites and 55 converged saddles, in 30,357 force calls, of which the last 9,839 gained little or nothing.", "barrier_eV": {"r²SCAN": 4.69, "r²SCAN+rVV10": 4.65, "PBEsol": 4.57, "HSE06": 5.21, "DD-PBE0": 4.75}, "r²SCAN": {"lowest_site": {"film's_bonds_changed": {"broken": {"Ta–N": 39}, "made": {"Ta–N": 44}}, "neighbours_Å": "N 2.01, N 2.12, N 2.12, N 2.15, N 2.15, N 2.16, Ta 2.63", "guest's_Bader_charge_e": 1.14, "cell's_moment_μB": 0, "highest_filled_level": {"over_the_film's_valence_edge_eV": 0.7, "share_on_the_guest": 0.37}, "film's_strain_energy_eV": 0.14, "atoms_within_3.6_Å_of_the_guest_xyz": "N 0.47 -1.48 1.28; N 2.03 0.42 0.44; N -0.44 1.05 1.78; N -1.16 1.46 -1.07; N 0.09 -0.64 -2.05; N -1.84 -1.13 -0.05; Ta -1.78 -0.48 1.87; Ta -0.04 2.83 0.05; Ta -1.19 -2.23 -1.47; Ta 0.11 1.36 -2.59; Ta 2.49 -1.47 0.89; N 1.43 2.27 -1.54; Ta 1.75 -1.73 -2.41; N -3.24 0.71 1.07; N 0.61 -3.12 -1.49"}, "highest_top": {"distance_from_the_lowest_site_Å": 9.7, "film's_bonds_changed_since_then": {"broken": {"Ta–N": 7}, "made": {"Ta–N": 7}}, "neighbours_Å": "N 1.88, N 1.88, N 1.91, Ta 2.49", "guest's_Bader_charge_e": 0.72, "cell's_moment_μB": 0, "highest_filled_level": {"over_the_film's_valence_edge_eV": 0.39, "share_on_the_guest": 0.38}, "film's_strain_energy_eV": 1.93, "atoms_within_3.6_Å_of_the_guest_xyz": "N 1.41 1.24 0.09; N -1.44 -0.76 -0.94; N 0.28 -1.73 0.76; Ta 2.20 -0.74 0.87; Ta -2.22 1.15 -0.70; Ta 0.04 2.33 1.44; N 0.08 0.90 2.76; Ta -1.07 -2.83 -0.29; N -2.21 1.83 1.19; N -0.90 2.87 -1.26; N 2.79 -1.68 -0.75; N -0.07 -2.66 -2.05; Ta 1.35 2.70 -1.50; Ta -1.05 -1.04 -3.17; N 0.92 -0.64 -3.32; N -1.77 0.77 -2.99"}, "hops": [{"top_eV": 3.95, "top_is": "the highest point of a pull or a band, as no saddle converged", "neighbours_at_the_top_Å": "N 1.87, N 2.00, N 2.01, N 2.21", "next_site_eV": 1.92, "neighbours_there_Å": "N 1.90, N 1.97, N 1.97, N 2.07, N 2.12, Ta 2.65", "guest_moves_Å": 2.4, "film's_largest_move_Å": 1.3, "lesser_sites_passed": 4}, {"top_eV": 4.68, "neighbours_at_the_top_Å": "N 1.97, N 2.04, N 2.07, N 2.15, N 2.49, N 2.71", "next_site_eV": 1.27, "neighbours_there_Å": "N 2.10, N 2.12, N 2.12, N 2.17, N 2.25, N 2.26, Ta 2.68", "guest_moves_Å": 2.7, "film's_largest_move_Å": 2.1, "lesser_sites_passed": 3}, {"top_eV": 4.11, "neighbours_at_the_top_Å": "N 1.94, N 2.06, N 2.11, N 2.26, Ta 2.56, Ta 2.68, N 2.70", "next_site_eV": 1.41, "neighbours_there_Å": "N 2.02, N 2.07, N 2.10, N 2.15, N 2.21, N 2.22, Ta 2.61, Ta 2.62, Ta 2.64", "guest_moves_Å": 2.7, "film's_largest_move_Å": 1.7, "lesser_sites_passed": 3}, {"top_eV": 4.3, "top_is": "the highest point of a pull or a band, as no saddle converged", "neighbours_at_the_top_Å": "N 1.91, N 1.95, N 1.95, N 2.20, N 2.70, Ta 2.71", "next_site_eV": 1.74, "neighbours_there_Å": "N 2.02, N 2.09, N 2.10, N 2.13, N 2.19, N 2.28", "guest_moves_Å": 0.5, "film's_largest_move_Å": 1.4, "lesser_sites_passed": 1}, {"top_eV": 4.16, "neighbours_at_the_top_Å": "N 1.91, N 1.98, N 2.12, N 2.15, N 2.42, Ta 2.59, Ta 2.65", "next_site_eV": 1.45, "neighbours_there_Å": "N 2.04, N 2.08, N 2.10, N 2.11, N 2.18, N 2.24, Ta 2.58, Ta 2.58", "guest_moves_Å": 3.1, "film's_largest_move_Å": 2.2, "lesser_sites_passed": 3}, {"top_eV": 4.69, "neighbours_at_the_top_Å": "N 1.88, N 1.88, N 1.91, Ta 2.49", "next_site_eV": 0.86, "neighbours_there_Å": "N 2.00, N 2.09, N 2.16, N 2.17, N 2.22, N 2.30", "guest_moves_Å": 2.7, "film's_largest_move_Å": 1.0, "lesser_sites_passed": 1}], "film's_bonds_changed_at_the_end": {"broken": {"Ta–N": 9}, "made": {"Ta–N": 7}}, "lasting_change_in_the_film_eV": -0.02}}}, "doubts": ["Some of these results are doubtful; see the notes after them."], "notes_on_the_results": {"doubts": ["The highest top in cell 1 is the highest point of a pull or a band, as no saddle converged, so it's rough, and more often too high than too low.", "In cell 1 the guest leaves the film damaged, so a lower way probably exists, which may be a collective one."]}, "run_times": ["further relaxations at one charge, in r²SCAN at the searches' cutoff, in our DFT code (113 atoms): 110 s on one H200.", "a stretch of the search for hops, in r²SCAN at the searches' cutoff, in our DFT code, 2 runs (113 atoms): 473 to 990 s each on one H200.", "searches for saddles and their ends with a learned potential, and not DFT, 4 runs (113 atoms): 345 to 907 s each on one shared H100.", "saddles from proposed paths, in r²SCAN at the searches' cutoff, in our DFT code (113 atoms): 150 s on one H200.", "bands that could complete a lower chain, in r²SCAN at the searches' cutoff, in our DFT code (113 atoms): 72 s on one H100.", "single points in r²SCAN, with the search for lower states, in our DFT code, 8 runs (112 to 113 atoms): 166 to 4,535 s each on 8 vCPUs (AMD EPYC 9755).", "single points in r²SCAN, then r²SCAN+rVV10, then PBEsol, with the search for lower states, in our DFT code, 6 runs (113 atoms): 409 to 2,232 s each on 8 vCPUs (AMD EPYC 9755).", "single points in HSE06, then DD-PBE0, with the search for lower states, in our DFT code, 6 runs (113 atoms): 50 to 82 s each on one H100.", "relaxations of the film with the guest taken out, in r²SCAN at the searches' cutoff, in our DFT code, 2 runs (112 atoms): 413 to 559 s each on 4 vCPUs (AMD EPYC 9755).", "further relaxations at one charge, in r²SCAN at the searches' cutoff, in our DFT code (113 atoms): 86 s on one H100.", "a stretch of the search for hops, in r²SCAN at the searches' cutoff, in our DFT code, 3 runs (113 atoms): 538 to 1,458 s each on one H100.", "saddles from proposed paths, in r²SCAN at the searches' cutoff, in our DFT code (113 atoms): 360 s on one H100."]}